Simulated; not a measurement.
{"subject": "Diffusion of one Na adatom on Rh(111)", "series": ["Adatoms on Rh(111), in which the adatom changes", "Na adatoms on metals' close-packed faces, in which the substrate's metal changes"], "substrate": "The cell has Rh₆₄ and one adatom, in 10.69 × 10.69 Å at 60°, and is 22.1 Å high. It was cut from the fcc crystal (a = 3.780 Å in PBEsol), with close-packed rows along x, and its lowest 32 atoms are held. The clean slab was relaxed in each semilocal method, also from one random shake, which found nothing lower by over 0.02 eV. No other reconstruction was tried, whatever the real face does.", "method": {"PBEsol": "Plane-wave PAW in the DFT code, with a cutoff of 420 eV (the middle of a smooth one), 3 × 3 k-points centred on Γ, Gaussian smearing of 0.15 eV extrapolated to zero, and a dipole correction. Sites and saddles were run without spin, unless a test of each found a lower magnetic state. Each site and saddle is converged to 0.03 eV/Å on DFT's own forces, and each saddle's DFT curvature along its path is negative or nearly zero, unless a doubt says otherwise. Forces had an SCF tolerance of 1e-6 eV an atom, which is looser than the default. Each energy had the default, and the program's search for lower electronic states. In a magnetic slab that search keeps the order of the slab's moments.", "r²SCAN+rVV10": "Converged in the same way at its own lattice constant (+0.2%), with a cutoff of 450 eV. Its points began at PBEsol's, and it had no search of its own for other sites or paths.", "RPBE": "Converged in the same way at its own lattice constant (+1.9%), with a cutoff of 420 eV. Its points began at PBEsol's, and it had no search of its own for other sites or paths.", "search": "The learned potential PET-MAD-S v1.6.0, corrected to this case's 9 PBEsol points, proposed the structures. From 6 unlike places it found 2 sites and traced 1 path between sites, and 4 exchanges with one surface atom, of which DFT followed the lowest if it came within about 0.6 eV of the hops. Every energy here is DFT's, but which sites a saddle joins, and the stability of each point in other directions, rest on that corrected potential. An exchange that DFT didn't follow can still end far below the adatom's lowest site.", "left_out": "The energies have no zero-point or thermal part, and no spin–orbit coupling. The cell is neutral, and the surface has no defects but those named."}, "known_errors": ["Against 87 measured barriers on flat faces, mostly of metals, r²SCAN+rVV10's median error is 26% (0.08 eV), more often too high than too low, which misses our mark of 20%. Between cases that share an adatom or a substrate and differ by over 0.1 eV, it has the right order in 169 of 186 pairs, with a mean error of 47% of the mean difference. The measurements have errors too, and those of different laboratories sometimes differ severalfold. On the 67 that all three have, the median errors are 25% in r²SCAN+rVV10, 26% in PBEsol and 19% in RPBE.", "Against 26 measured adsorption energies of metal atoms, nearly all on metals, r²SCAN+rVV10's median error is 26% (0.53 eV; always guessing the measured median gives 15%), and it binds too strongly in 21. That misses our mark of 10%.", "A harder search from other starts, begun on another potential, was made for 24 random cases of this sort. It changed none of 31 barriers by over 0.03 eV, and 2 more had a value in only one of the searches. Rearranged structures are only met by chance, and it met one over 0.1 eV below the usual search's lowest in 1 of those cases. In one its lowest site was 1.6 eV (20%) higher.", "In 15 random cases on flat metals, two more layers with a finer k-mesh and more vacuum changed barriers by a mean of 0.01 eV (2% of their mean size) and at most 0.03 eV, and adsorption energies by a mean of 0.04 eV (1% or less of their mean size) and at most 0.14 eV. In 1 case the larger cell gave no barrier. In one more the two cells' lowest sites were unlike structures, 2.8 eV apart.", "In 11 random cases on flat metals, a wider cell changed barriers by a mean of 0.01 eV (3% of their mean size) and at most 0.07 eV, and adsorption energies by a mean of 0.04 eV (1% of their mean size) and at most 0.11 eV. In one more the two cells' lowest sites were unlike structures, 1.1 eV apart."], "meanings": "An adsorption energy is from the clean slab and the free atom, and is negative where the atom binds. A barrier for hopping is the highest saddle on the lowest route that was found from the adatom's lowest site to a copy of it, less that site's energy. A structure counts as rearranged, and not as a site, if an atom of the slab has left its place, or if the adatom lies over 2 Å below where it would touch the slab from above (by covalent radii).", "doubts": ["Some of these results are doubtful; see the notes after them."], "energies_eV": {"barrier for hopping, in the easiest direction": {"PBEsol": 0.015, "r²SCAN+rVV10": 0.013, "RPBE": 0.014}, "adsorption energy": {"PBEsol": -2.58, "r²SCAN+rVV10": -2.611, "RPBE": -2.135}}, "agreement_between_methods": ["The barrier for hopping spans 0.002 eV among these 3 methods, or 14% of their mean size.", "The adsorption energy spans 0.476 eV among these 3 methods, or 19% of their mean size.", "They agree on the sign of each energy that more than one of them gives."], "rates_per_second": {"about": "At 25, 100, 250 and 400 °C, for crossing one copy of that saddle from the site that its barrier counts from, by transition-state theory with no tunnelling or recrossing. Every method takes PBEsol's prefactors, which treat the adatom alone, on a held slab, as a quantum harmonic oscillator. The prefactors haven't been checked against measurements, and an error of 0.1 eV in a barrier changes a rate 49-fold at 25 °C and 5.6-fold at 400 °C.", "hopping, in the easiest direction": {"prefactor": "1.1e12, 1.1e12, 1.1e12, 1.1e12 (from vibrations of 1.4, 1.5 and 5.6 THz at the site, and 1.9 and 5.6 THz across the saddle)", "note": "The barrier is under 3 kT from 25 °C in PBEsol, r²SCAN+rVV10 and RPBE. The motion is then no longer by separate hops, and the rate is only a scale.", "PBEsol": "6.2e11, 6.9e11, 7.9e11, 8.5e11", "r²SCAN+rVV10": "6.7e11, 7.4e11, 8.3e11, 8.8e11", "RPBE": "6.4e11, 7.1e11, 8.1e11, 8.7e11", "fastest_over_slowest": "1.1, 1.1, 1, 1"}}, "routes_in_PBEsol": {"barrier for hopping, in the easiest direction": "Routes of this height span the whole plane. On the corrected potential one of them has 2 moves, of 1.5 and 1.5 Å, and advances by (1.3, 2.3) Å."}, "sites_and_saddles_in_PBEsol": {"lowest site": {"place": "an hcp hollow (above an atom of the second layer)", "nearest_neighbours_A": "2 Rh at 2.95, 1 Rh at 2.96", "height_over_the_clean_slab's_outermost_atom_A": 2.51, "most_displaced_atom_of_the_slab": "Rh, by 0.01 Å", "adatom's_Bader_charge_e": 0.82, "adatom's_Hirshfeld_moment_muB": 0.0, "change_in_the_work_function_eV": -1.44, "atoms_around_the_adatom_A": "Na 0.00 0.00 0.00; Rh 1.34 0.78 -2.51; Rh -0.01 -1.56 -2.51; Rh -1.36 0.78 -2.51; Rh 2.66 -1.54 -2.50; Rh -0.01 3.08 -2.50; Rh -2.68 -1.54 -2.50"}, "saddle of the hop": {"energy_over_the_lowest_site_eV": 0.015, "place": "a bridge", "nearest_neighbours_A": "1 Rh at 2.88, 1 Rh at 2.89, 1 Rh at 3.39, 1 Rh at 3.45", "height_over_the_clean_slab's_outermost_atom_A": 2.53, "most_displaced_atom_of_the_slab": "Rh, by 0.02 Å", "adatom's_Bader_charge_e": 0.83, "adatom's_Hirshfeld_moment_muB": 0.0, "change_in_the_work_function_eV": -1.48, "adatom's_rough_share_of_the_motion_along_the_path": 1.0, "atoms_around_the_adatom_A": "Na 0.00 0.00 0.00; Rh 0.63 1.19 -2.54; Rh -0.72 -1.16 -2.54; Rh 1.96 -1.14 -2.52; Rh -2.05 1.17 -2.52; Rh 3.30 1.17 -2.52; Rh 0.62 -3.46 -2.52"}, "other site 1": {"energy_over_the_lowest_site_eV": 0.003, "place": "an fcc hollow (above no atom of the second layer)", "nearest_neighbours_A": "1 Rh at 2.93, 1 Rh at 2.95, 1 Rh at 2.98", "height_over_the_clean_slab's_outermost_atom_A": 2.51, "most_displaced_atom_of_the_slab": "Rh, by 0.01 Å", "adatom's_Bader_charge_e": 0.82, "adatom's_Hirshfeld_moment_muB": 0.0, "change_in_the_work_function_eV": -1.45, "atoms_around_the_adatom_A": "Na 0.00 0.00 0.00; Rh 0.03 1.51 -2.51; Rh -1.31 -0.82 -2.51; Rh 1.38 -0.82 -2.51; Rh -2.64 1.50 -2.50; Rh 2.70 1.50 -2.50; Rh 0.03 -3.12 -2.50"}}, "clean_surface": {"work_function_eV": {"PBEsol": 5.29, "r²SCAN+rVV10": 5.21, "RPBE": 4.95}, "top_layer's_d_band_centre_from_the_Fermi_level_eV": {"PBEsol": {"Rh": -1.87}}, "largest_Hirshfeld_moment_of_an_atom_muB": {"PBEsol": 0.0, "r²SCAN+rVV10": 0.5, "RPBE": 0.0}}, "free_atom": {"moment_muB": {"PBEsol": 1.0, "r²SCAN+rVV10": 1.0, "RPBE": 1.0}}, "notes_on_the_results": {"doubts": ["The clean slab is magnetic in r²SCAN+rVV10 (up to 0.50 μB on an atom), but not in PBEsol and RPBE. That magnetism may be an error of the functional, which its values then carry."]}, "run_times": ["r²SCAN+rVV10 relaxation of a bulk metal in the DFT code (1 atoms): 9 s on 8 vCPUs (AMD EPYC).", "r²SCAN+rVV10 relaxation of a clean slab (64 atoms): 1,197 s on 16 vCPUs (AMD EPYC).", "PBEsol relaxation of a bulk metal in the DFT code (1 atoms): 8 s on 8 vCPUs (AMD EPYC).", "PBEsol relaxation of a clean slab, 2 runs (64 atoms): 31 to 162 s each on 16 vCPUs (AMD EPYC).", "search for sites and paths on the learned potential PET-MAD-S v1.6.0 (65 atoms): 195 s on 8 vCPUs (AMD EPYC).", "PBEsol single points that steer the search in the DFT code, 2 runs (65 atoms): 9 to 16 s each on one H100.", "search for sites and paths on the learned potential PET-MAD-S v1.6.0, corrected to the DFT points so far, 2 runs (65 atoms): 230 to 245 s each on 8 vCPUs (AMD EPYC, Intel Xeon).", "PBEsol points that settle a minimum, and its search for lower states, in the DFT code, 2 runs (65 atoms): 27 to 31 s each on one H100.", "PBEsol points that settle a saddle, and its search for lower states, in the DFT code (65 atoms): 35 s on one H100.", "PBEsol single point of a clean slab, with the search for lower states, in the DFT code (64 atoms): 168 s on 16 vCPUs (AMD EPYC).", "PBEsol states of a free atom in the DFT code (1 atoms): 9 s on 8 vCPUs (AMD EPYC).", "PBEsol single points for the adatom's vibrations in the DFT code, 2 runs (65 atoms): 17 s each on one H100.", "r²SCAN+rVV10 single point of a clean slab, with the search for lower states, in the DFT code (64 atoms): 282 s on 16 vCPUs (AMD EPYC).", "r²SCAN+rVV10 states of a free atom in the DFT code (1 atoms): 26 s on 8 vCPUs (AMD EPYC).", "r²SCAN+rVV10 points that settle a minimum, and its search for lower states, in the DFT code, 2 runs (65 atoms): 28 to 31 s each on one H100.", "r²SCAN+rVV10 points that settle a saddle, and its search for lower states, in the DFT code (65 atoms): 56 s on one H100.", "RPBE relaxation of a bulk metal in the DFT code (1 atoms): 8 s on 8 vCPUs (AMD EPYC).", "RPBE relaxation of a clean slab, 2 runs (64 atoms): 42 to 255 s each on 16 vCPUs (AMD EPYC).", "RPBE single point of a clean slab, with the search for lower states, in the DFT code (64 atoms): 211 s on 16 vCPUs (AMD EPYC).", "RPBE states of a free atom in the DFT code (1 atoms): 10 s on 8 vCPUs (AMD EPYC).", "RPBE points that settle a minimum, and its search for lower states, in the DFT code, 2 runs (65 atoms): 28 to 29 s each on one H100.", "RPBE points that settle a saddle, and its search for lower states, in the DFT code (65 atoms): 44 s on one H100."]}